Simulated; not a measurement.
{"formula": "Cs3ReCl8", "space_group": "P6_3mc", "property": "relaxed structure and formation energy", "method": {"name": "r²SCAN+rVV10", "program": "dft"}, "notes": ["A learned potential took the relaxation's first steps, and DFT finished it. No distortion of lower symmetry was looked for, except any that an order of spins or orbitals brings, so the crystal may be unstable against one.", "The values with spin–orbit coupling rest on a further run, with no atom moved and the spins started along c. All the others leave it out.", "The hull is built from a list of measured and predicted phases of these elements, in the same method. Most of those were relaxed by a learned potential and then loosely by DFT, which in a few left the potential's cell as it was.", "In our tests the cohesive energies of 22 transition metals missed by 0.4 eV per atom on average, and a compound carries its elements' errors in proportion.", "A label such as Cl1 counts that element's sites, in the structure's order.", "The formation energy is relative to bcc Cs, hcp Re and Cl₂ molecules.", "Our list of phases has no other structure of this formula, so none was compared.", "Its two gaps alone don't show whether spin–orbit coupling has inverted the bands.", "Without a U, the gap in r²SCAN+rVV10 of a compound with moments on an open d shell can be several times too narrow.", "The magnetic orders were compared without spin–orbit coupling, which is strong on Re, and can change which is lowest.", "r²SCAN+rVV10 can choose the wrong magnetic order, or give one to a crystal that really has none."], "caution": "Some of these results are doubtful; see the notes after them.", "values": {"formation_energy_eV_per_atom": -1.622, "energy_above_hull_meV_per_atom": 83, "cohesive_energy_eV_per_atom": 3.36, "band_gap_eV": 0.15, "gap_is_direct": false, "least_direct_gap_eV": 0.18, "density_g_per_cm3": 3.78, "volume_Å3_per_atom": 31.79, "magnetic_order": "ferromagnetic", "kind_of_order_is_decided_in_this_method": false, "net_moment_μB_per_formula_unit": 2.0, "formation_energy_with_spin_orbit_eV_per_atom": -1.618, "band_gap_with_spin_orbit_eV": 0.06, "dimensions_of_bonding": 3, "is_polar": true, "nearest_neighbours_Å": {"Re–Cl": 2.33, "Cs–Cl": 3.19}, "neighbours": {"Cs": "10 Cl at 3.19 to 3.98 Å", "Re": "6 Cl at 2.33 Å [ReCl₆ octahedron]", "Cl1": "6 Cs (3 at 3.44 and 3 at 3.46 Å)", "Cl2": "3 Cs at 3.19 Å", "Cl3": "1 Re at 2.33 Å and 3 Cs (2 at 3.55 and 1 at 3.73 Å)", "Cl4": "1 Re at 2.33 Å and 4 Cs (2 at 3.76 and 2 at 3.98 Å)"}, "lowest_mixture_of_other_formulas": [{"formula": "Cs2ReCl6", "space_group": "Fm-3m", "share_of_atoms": 0.75, "formation_energy_eV_per_atom": -1.718, "structure_is_from": "the Materials Project"}, {"formula": "CsCl3", "space_group": "Pnma", "share_of_atoms": 0.167, "formation_energy_eV_per_atom": -1.332, "structure_is_by_analogy": true}, {"formula": "CsCl", "space_group": "Pm-3m", "share_of_atoms": 0.083, "formation_energy_eV_per_atom": -2.341, "structure_is_from": "the Materials Project"}], "energy_above_that_mixture_meV_per_atom": 83}, "structure": {"cell": {"a": 9.997, "c": 8.815}, "sites": [["Cs", "6c", 0.1532, 0.8468, 0], ["Re", "2b", "1/3", "2/3", 0.4455], ["Cl", "2a", 0, 0, 0.2524], ["Cl", "2b", "1/3", "2/3", 0.9248], ["Cl", "6c", 0.2246, 0.7754, 0.601], ["Cl", "6c", 0.4437, 0.5563, 0.2944]], "relaxed_in": "r²SCAN+rVV10", "before_relaxation": {"source": "a calculated one from the Alexandria database", "space_group": "P6_3mc", "cell": {"a": 10.31, "c": 9.357}, "sites": [["Cs", "6c", 0.1532, 0.8468, 0], ["Re", "2b", "1/3", "2/3", 0.4507], ["Cl", "2a", 0, 0, 0.2543], ["Cl", "2b", "1/3", "2/3", 0.9438], ["Cl", "6c", 0.2266, 0.7734, 0.5971], ["Cl", "6c", 0.4402, 0.5598, 0.3069]]}}, "notes_on_the_results": {"notes": ["The magnetic order is undecided, since the lowest states are too close to rank with confidence.", "The band gap is indirect, from L to Γ. Both edges of the gap belong to the majority spin. The least direct gap within one spin lies at Γ."], "on_the_method": {"known_error": "On compounds with a large volume per atom in our tests, it missed measured formation enthalpies by 0.06 eV per atom and volumes by 1.7% on average. Its competing phases and elements may have used any of our builds. Put on one zero, their energies agreed within 0.13 meV per atom in nine of ten, but about one magnetic run in fifty ended in another state."}}, "run_times": {"relaxation_and_ground_state": ["The learned potential PET-MAD, first guess at the structure, which DFT may not use (24 atoms): 15 s on 4 vCPUs (AMD EPYC).", "r²SCAN+rVV10 single point, 11 runs (spin-polarised): from 13 s (24 atoms, 48 k-points, light settings) to 1.8 min (48 atoms, 40 k-points) on 16 vCPUs, summing to 6.0 min.", "r²SCAN+rVV10 single point (24 atoms, 3×3×3 k-mesh, light settings): 29 s on 4 vCPUs (Intel Xeon).", "r²SCAN+rVV10 relaxation (24 atoms, 36 k-points, spin-polarised, 6 steps): 31 s on 16 vCPUs (Intel Xeon).", "r²SCAN+rVV10 single point with band energies, 3 runs (24 atoms, spin-polarised): from 29 s (3×3×3 k-mesh, bands at 11 k-points) to 80 s (80 k-points, bands at 30 k-points) on 16 vCPUs (Intel Xeon), summing to 2.8 min.", "r²SCAN+rVV10+SOC single point with band energies, 2 runs (24 atoms, 3×3×3 k-mesh): 46 s (with a search for the band edges over many further k-points) and 50 s (bands at 11 k-points) on 16 vCPUs (Intel Xeon).", "Together these used 3.0 vCPU-hours."]}}